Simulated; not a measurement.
{"material": "amorphous SiO₂/largely crystalline HfO₂ with an oxide layer of 50% Al and 50% In", "family": "dipole layers between amorphous silica and largely crystalline hafnia", "design": {"dopant": "Al", "codopant": "In", "share": 50}, "added_cations_1e14_per_cm2": {"Al": 3.63, "In": 3.63}, "method": "Learned potentials made this structure. NEP89 quenched the two films, and PET-MAD relaxed them, and then, with every mass set to 25 u, melted the middle of the stack at 5000 K, held it at 3200 K for 4.5 ps, cooled it to 1400 K in 9 ps and then to 100 K, and relaxed it. r²SCAN at 500 eV (PAW, Γ point, dipole correction) then relaxed it for up to 12 steps, towards 0.12 eV/Å. Atoms tagged 0 stayed where the potentials put them, and those tagged 2 moved as one body. The undoped stacks' and crystalline oxides' values were calculated beforehand in the DFT code, with the same PAW files. A threshold shift is the vacuum step of a blank, which is the same stack with a layer of HfO₂, less this stack's.", "check_against_measurements": "This method missed its check: for six elements, differences between mean shifts were 0.32 V off, where 0.25 was allowed and predicting no change gives 0.44. That supports a large change's direction, and not its size. The other quantities are unchecked. Measured with Al alone, in other stacks: +40 mV for each 10¹⁴/cm² (Suarez-Segovia et al., IEEE Electron Device Letters), and +0.12 V for 0.56 nm of its oxide (Zheng et al., IEEE Transactions on Electron Devices, 2022). No measured shift was compared for In.", "limits": "There is no silicon channel, gate metal or fixed charge, and the layer was put at the interface by hand. The potentials have no explicit long-range electrostatics. PET-MAD's energies favour large dipoles more than r²SCAN's do, so it probably exaggerates differences between layers. The slab's free faces can set its gap. The melt's height is fixed by an assumed volume for each oxide, which the added thickness mostly repeats.", "note": "This is one small glass. Its step scatters from glass to glass by 0.6 to 1.2 V, depending on the layer, so only the mean of many is a prediction. A state's shares are as the DFT code divides it among the atoms, and another division would give other shares.", "zero_of_the_shifts": "The blank only adds HfO₂ to HfO₂, which should shift nothing, yet its vacuum step lies 0.26 ± 0.05 V from that of the stack with no layer, for an unknown cause. So the zero of these shifts is unsure by about that much, and those from the blank were mostly more negative than the measured ones.", "threshold_shift_of_all_cells_V": {"mean": 0.037, "standard_error": 0.075, "cells": 128, "mean_from_the_stack_with_no_layer": 0.302}, "r2SCAN": {"vacuum_step_hafnia_less_silica_eV": -1.26, "slab_gap_eV": 3.483, "highest_filled_state_shares": {"Si": 0.01, "O": 0.96, "Hf": 0.02, "In": 0.01, "Al": 0.01}, "lowest_empty_state_shares": {"Si": 0.03, "O": 0.56, "Hf": 0.09, "In": 0.3, "Al": 0.02}, "threshold_shift_V": -0.535, "largest_force_left_eV_per_angstrom": 1.574, "dopants": {"Al": {"effective_coordination_number": 4.22, "oxygen_bond_angstrom": 1.819, "share_of_its_oxygens_on_Si": 0.31, "share_of_its_oxygens_on_Hf": 0.62}, "In": {"effective_coordination_number": 5.14, "oxygen_bond_angstrom": 2.158, "share_of_its_oxygens_on_Si": 0.28, "share_of_its_oxygens_on_Hf": 0.72}}, "Si_O_Si_bridges": 41, "oxygens_on_one_Si": 13, "O_O_bonds": 0}, "structure_from_the_learned_potentials": {"cell_angstrom": [10.5, 10.5, 29.0], "elements": "Si O O Si O O Si O O O O O O O O O O O Si Si O Si O O O O Si Si O O Si O O Si Si O Si O Si Si O O O O Si Si O O O O O O O Si Si O O O Si Si Si O O Si O O O Si O O O Si O O O O Hf O O O O Hf O O O O Hf O O O O O O Hf O Hf O O Hf O O O O Hf Hf Hf Hf Hf O Hf Hf Hf Hf O Hf Hf Hf O Hf O O O O Hf O Hf O O O O O O O O O O Hf O O Hf O Hf O O In O Al O O Al O O In O O In In O Al O O Al O O", "tags": "00100110100011011001000010011011101100100111100001101101110010010111010111121121111211222212122221221222112121112122112211122111221212221122211211111111111111111111", "positions_angstrom": [[9.808, 4.388, 6.226], [6.827, 3.411, 8.02], [9.831, 7.172, 12.563], [0.954, 9.727, 6.673], [6.502, 7.398, 5.677], [4.954, 6.736, 10.108], [3.02, 4.511, 9.43], [2.878, 5.903, 8.582], [8.596, 7.471, 10.047], [0.759, 0.532, 5.688], [5.803, 4.938, 6.229], [9.678, 7.114, 7.681], [2.619, 6.371, 14.711], [2.006, 9.73, 11.279], [9.866, 4.404, 7.841], [3.207, 8.468, 9.299], [6.074, 0.858, 12.619], [4.779, 7.23, 7.514], [6.358, 0.833, 6.661], [5.017, 1.002, 11.458], [8.28, 4.0, 5.832], [10.03, 7.358, 6.118], [0.396, 3.266, 5.733], [7.738, 0.859, 7.56], [6.185, 4.359, 10.371], [0.888, 8.255, 5.992], [6.811, 3.658, 6.423], [9.645, 6.895, 14.247], [0.569, 9.991, 13.687], [4.859, 0.7, 7.377], [0.032, 4.299, 9.352], [3.746, 9.173, 13.752], [3.559, 1.565, 12.117], [3.263, 0.778, 7.812], [5.765, 3.2, 9.269], [3.578, 4.78, 10.973], [3.914, 7.117, 8.857], [10.159, 9.804, 7.695], [3.187, 9.793, 10.222], [6.037, 6.415, 6.872], [4.265, 3.652, 8.839], [7.739, 2.738, 11.469], [5.588, 1.846, 10.14], [1.596, 3.827, 9.292], [1.677, 5.082, 14.606], [0.844, 1.93, 6.538], [7.196, 6.24, 8.031], [6.655, 10.052, 5.68], [10.175, 5.834, 5.551], [9.75, 1.223, 12.191], [10.487, 5.708, 10.196], [2.39, 1.992, 7.101], [8.131, 6.497, 14.515], [9.694, 0.323, 13.563], [7.415, 8.677, 6.074], [6.521, 1.629, 15.488], [9.88, 3.124, 10.223], [3.068, 0.706, 9.389], [9.21, 0.554, 8.207], [8.287, 7.394, 8.449], [9.052, 1.937, 10.924], [6.299, 2.237, 5.816], [8.869, 8.301, 5.43], [5.078, 5.432, 11.054], [10.222, 1.77, 7.738], [8.37, 5.294, 11.519], [4.634, 9.996, 10.937], [7.295, 4.23, 12.02], [7.6, 8.695, 7.717], [8.919, 0.745, 9.796], [2.43, 9.941, 7.341], [9.374, 6.478, 11.145], [2.756, 5.489, 19.919], [5.948, 5.361, 12.418], [6.094, 5.373, 19.922], [6.24, 9.032, 23.559], [2.864, 4.353, 17.889], [3.106, 8.44, 16.648], [2.742, 9.035, 23.561], [4.438, 0.007, 18.008], [9.729, 3.336, 16.541], [9.712, 9.005, 17.131], [9.472, 2.603, 19.341], [4.486, 6.63, 21.556], [3.068, 7.948, 19.419], [1.932, 4.081, 15.958], [4.484, 2.632, 23.132], [9.738, 6.593, 23.517], [0.988, 9.354, 21.747], [2.738, 3.78, 23.57], [3.964, 3.209, 19.21], [6.236, 1.339, 23.503], [9.782, 1.438, 14.799], [2.738, 10.469, 22.027], [0.98, 1.384, 21.547], [6.24, 10.47, 22.03], [4.484, 1.379, 21.547], [4.415, 3.318, 16.863], [9.739, 10.474, 22.033], [9.74, 9.037, 23.565], [9.79, 5.758, 19.882], [4.489, 9.352, 21.741], [7.988, 1.383, 21.551], [4.49, 7.886, 23.137], [0.79, 1.393, 19.399], [8.022, 1.121, 19.341], [0.986, 2.632, 23.137], [4.042, 7.714, 15.073], [6.233, 3.78, 23.56], [9.945, 4.267, 18.261], [7.776, 6.564, 19.409], [5.925, 4.241, 18.054], [7.991, 7.886, 23.138], [5.777, 9.041, 15.737], [6.236, 5.22, 22.036], [2.737, 5.221, 22.043], [2.394, 10.387, 13.112], [6.486, 2.419, 18.794], [0.989, 7.888, 23.142], [9.736, 1.341, 23.508], [9.963, 8.066, 15.421], [2.638, 0.464, 19.823], [1.003, 0.462, 17.497], [9.738, 5.223, 22.044], [7.992, 6.632, 21.555], [1.243, 6.815, 19.479], [9.767, 0.115, 19.911], [6.313, 0.134, 19.939], [7.989, 4.106, 21.75], [7.992, 9.355, 21.745], [4.652, 3.336, 13.969], [2.738, 6.593, 23.513], [5.403, 6.376, 15.016], [2.734, 1.338, 23.498], [0.987, 4.107, 21.755], [6.241, 6.59, 23.508], [2.624, 9.479, 18.135], [0.714, 8.482, 18.382], [4.484, 4.103, 21.745], [7.986, 2.634, 23.137], [9.736, 3.783, 23.569], [4.661, 1.412, 19.432], [7.947, 4.96, 18.194], [0.984, 6.634, 21.56], [6.21, 9.29, 17.722], [4.43, 5.704, 18.01], [4.484, 6.691, 19.584], [1.293, 3.084, 18.466], [7.503, 4.019, 13.656], [6.763, 5.46, 14.588], [6.004, 7.73, 19.102], [8.386, 9.965, 13.82], [6.449, 10.357, 14.328], [1.925, 4.071, 13.372], [8.135, 10.399, 17.679], [8.237, 2.797, 15.226], [0.975, 2.131, 15.887], [6.652, 4.206, 16.021], [5.367, 2.987, 15.442], [8.536, 7.785, 18.045], [2.36, 1.528, 14.425], [3.14, 2.823, 13.402], [1.037, 5.592, 17.94], [0.129, 5.624, 14.57]]}, "structure_after_r2SCAN": {"cell_angstrom": [10.5, 10.5, 29.0], "elements": "Si O O Si O O Si O O O O O O O O O O O Si Si O Si O O O O Si Si O O Si O O Si Si O Si O Si Si O O O O Si Si O O O O O O O Si Si O O O Si Si Si O O Si O O O Si O O O Si O O O O Hf O O O O Hf O O O O Hf O O O O O O Hf O Hf O O Hf O O O O Hf Hf Hf Hf Hf O Hf Hf Hf Hf O Hf Hf Hf O Hf O O O O Hf O Hf O O O O O O O O O O Hf O O Hf O Hf O O In O Al O O Al O O In O O In In O Al O O Al O O", "tags": "00100110100011011001000010011011101100100111100001101101110010010111010111121121111211222212122221221222112121112122112211122111221212221122211211111111111111111111", "positions_angstrom": [[9.808, 4.388, 6.226], [6.827, 3.411, 8.02], [9.59, 7.186, 12.447], [0.954, 9.727, 6.673], [6.502, 7.398, 5.677], [4.919, 6.688, 10.1], [3.012, 4.515, 9.402], [2.878, 5.903, 8.582], [8.544, 7.486, 10.026], [0.759, 0.532, 5.688], [5.803, 4.938, 6.229], [9.678, 7.114, 7.681], [2.685, 6.357, 14.058], [1.86, 9.705, 11.177], [9.866, 4.404, 7.841], [3.153, 8.437, 9.275], [5.964, 1.031, 12.409], [4.779, 7.23, 7.514], [6.358, 0.833, 6.661], [4.839, 1.019, 11.311], [8.28, 4.0, 5.832], [10.03, 7.358, 6.118], [0.396, 3.266, 5.733], [7.738, 0.859, 7.56], [5.967, 4.246, 10.625], [0.888, 8.255, 5.992], [6.811, 3.658, 6.423], [9.344, 6.921, 14.098], [0.336, 9.767, 13.436], [4.859, 0.7, 7.377], [0.05, 4.262, 9.337], [3.76, 9.252, 13.67], [3.353, 1.52, 11.943], [3.263, 0.778, 7.812], [5.743, 3.172, 9.265], [3.444, 4.794, 10.975], [3.914, 7.117, 8.857], [10.159, 9.804, 7.695], [3.098, 9.757, 10.183], [6.037, 6.415, 6.872], [4.265, 3.652, 8.839], [7.749, 2.606, 10.89], [5.455, 1.76, 9.966], [1.609, 3.827, 9.172], [1.551, 5.208, 14.154], [0.844, 1.93, 6.538], [7.196, 6.24, 8.031], [6.655, 10.052, 5.68], [10.175, 5.834, 5.551], [9.602, 1.276, 12.291], [10.432, 5.666, 10.182], [2.39, 1.992, 7.101], [7.946, 6.182, 14.285], [9.395, 0.019, 13.384], [7.415, 8.677, 6.074], [5.897, 1.34, 15.186], [10.088, 3.02, 10.255], [3.033, 0.688, 9.378], [9.21, 0.554, 8.207], [8.287, 7.394, 8.449], [9.184, 1.836, 10.835], [6.299, 2.237, 5.816], [8.869, 8.301, 5.43], [4.893, 5.51, 11.218], [10.222, 1.77, 7.738], [8.209, 5.239, 11.324], [4.527, 9.945, 10.935], [7.321, 3.97, 11.642], [7.6, 8.695, 7.717], [9.067, 0.595, 9.805], [2.43, 9.941, 7.341], [9.265, 6.431, 11.066], [2.23, 5.703, 19.313], [5.656, 5.804, 12.561], [5.804, 5.582, 19.275], [5.782, 9.242, 22.899], [2.36, 4.425, 17.486], [2.796, 8.423, 16.143], [2.284, 9.244, 22.901], [3.918, 0.249, 17.356], [9.205, 3.465, 15.688], [9.291, 9.552, 16.646], [8.981, 3.028, 18.672], [4.029, 6.839, 20.896], [2.547, 8.137, 18.862], [1.785, 4.174, 15.444], [4.027, 2.841, 22.473], [9.28, 6.803, 22.858], [0.531, 9.563, 21.088], [2.28, 3.99, 22.91], [2.555, 3.069, 18.973], [5.778, 1.548, 22.844], [9.314, 0.828, 14.875], [2.281, 10.678, 21.367], [0.523, 1.593, 20.888], [5.783, 10.679, 21.371], [4.027, 1.588, 20.887], [4.09, 3.28, 16.726], [9.282, 10.683, 21.374], [9.282, 9.246, 22.905], [9.299, 5.979, 19.188], [4.032, 9.561, 21.082], [7.531, 1.592, 20.891], [4.032, 8.095, 22.477], [0.397, 1.644, 18.792], [7.513, 1.637, 18.76], [0.528, 2.841, 22.478], [4.034, 7.571, 14.92], [5.775, 3.99, 22.9], [9.398, 4.545, 17.384], [7.329, 6.925, 18.793], [5.609, 4.738, 17.268], [7.533, 8.095, 22.478], [5.708, 8.859, 15.442], [5.779, 5.43, 21.376], [2.279, 5.43, 21.383], [2.186, 10.3, 13.019], [5.858, 2.923, 18.425], [0.531, 8.097, 22.482], [9.279, 1.55, 22.848], [9.413, 8.231, 15.165], [2.124, 0.48, 19.239], [0.594, 0.511, 16.973], [9.281, 5.433, 21.384], [7.534, 6.841, 20.895], [0.698, 6.996, 18.833], [9.3, 0.486, 19.241], [5.867, 0.392, 19.238], [7.531, 4.315, 21.09], [7.535, 9.564, 21.085], [4.22, 3.321, 13.771], [2.281, 6.802, 22.854], [5.301, 6.06, 15.51], [2.277, 1.548, 22.838], [0.53, 4.316, 21.096], [5.784, 6.799, 22.848], [2.178, 9.606, 17.537], [0.216, 8.654, 17.79], [4.026, 4.312, 21.085], [7.529, 2.844, 22.477], [9.278, 3.992, 22.91], [4.09, 1.704, 18.735], [7.537, 5.522, 17.311], [0.527, 6.844, 20.9], [5.919, 9.622, 17.367], [3.905, 5.828, 17.548], [3.957, 6.97, 18.994], [0.596, 3.134, 17.422], [7.101, 3.704, 13.199], [6.436, 5.308, 14.211], [5.464, 7.933, 18.566], [7.987, 9.763, 13.222], [5.992, 10.157, 13.876], [1.558, 4.144, 12.921], [7.742, 11.043, 17.087], [7.697, 2.329, 14.788], [0.492, 2.315, 15.453], [6.361, 3.852, 15.523], [4.882, 2.79, 15.214], [7.918, 8.549, 17.766], [1.879, 1.567, 14.067], [2.738, 2.857, 13.078], [0.576, 5.706, 17.321], [0.118, 5.933, 14.435]]}, "run_times": ["melt and quench of 2 cells with the learned potential PET-MAD, 64 runs (164 atoms): 1,983 to 5,738 s each on 4 vCPUs (AMD EPYC, Intel Xeon).", "r²SCAN relaxation, 128 runs (164 atoms): 97 to 1,461 s each on 16 vCPUs (AMD EPYC, Intel Xeon).", "HSE06 single point, 4 runs (164 atoms): 412 to 609 s each on 16 vCPUs (AMD EPYC)."]}